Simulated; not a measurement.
{"formula": "LiCl", "space_group": "Fm-3m", "property": "the gap and the moments in HISS, a hybrid with two range separations", "method": {"name": "a middle-range hybrid, starting from the crystal as relaxed in r²SCAN", "program": "dft", "run_in": "HISS", "in_general": "HISS has exact exchange only at middle range (Lucero et al., 2012). Spin–orbit coupling and zero-point motion are left out. Allowing for those, in our tests it usually beat HSE06 in main-group semiconductors above 1.5 eV (tetrahedral ones mostly within 0.3), copper and silver halides, and wide-gap ionic crystals, though there it stays too narrow. Narrower gaps were too wide, and transition-metal oxides' by up to 3 eV. The DFT code gives the levels and the moments, and our own scripts find the band edges among them.", "caveats": ["The authors of HISS fitted its three parameters partly to the band gaps of a small set of solids, and this crystal may have been among them."]}, "notes": ["The DFT code calculated the crystal as relaxed in r²SCAN, with no atom moved, in HISS, which has exact exchange only at middle range, on PBE: at most 36%, where two electrons are 0.8 Å apart, and none where they meet or are far apart."], "values": {"band_gap_by_HISS_in_eV": 8.53, "excess_of_the_least_direct_gap_over_the_band_gap_by_HISS_in_eV": 0}, "structure": {"cell": {"a": 5.113}, "sites": [["Li", "4a", 0, 0, 0], ["Cl", "4b", 0.5, 0.5, 0.5]], "relaxed_in": "r²SCAN", "starting_structure": "a measured one from the Crystallography Open Database"}, "notes_on_the_results": {"notes": ["Band gap (HISS): 8.53 eV, direct, at Γ. r²SCAN's own gap is 7.29 eV, and direct."]}, "run_times": {"this_calculation": ["HISS single point with band energies (2 atoms, 5×5×5 k-mesh, bands at 2 k-points): 32 s on 16 vCPUs (Intel Xeon)."]}}